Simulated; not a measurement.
{"formula": "Ba2GeS5", "space_group": "Cm", "property": "orbital make-up of the electronic states", "method": {"name": "r²SCAN+rVV10, with Löwdin's projections of the states", "program": "our DFT code", "known_error": "In our tests on 61 crystals, our DFT code and VASP agreed within 0.05 eV on a centre and 1 point on a share nine times in ten, but another choice of orbitals often changes a share by 10 to 60% of itself, and typically moves a centre by 0.1 eV, or by 0.3 for an early metal's d and 0.7 for a metal's p."}, "notes": ["Our DFT code projects the states on free atoms' orbitals, made orthogonal by Löwdin's method, and our own script averages over energy, so counts and shares are approximate.", "A shell's centre is the mean energy of the middle 80% of its filled states, over all its element's atoms, and its marks are the means around their 10% and 90% points. Its count includes its share of the bonds, so a formally empty shell has one too.", "Energies are from the valence-band top, and states are counted down to −17 eV. A shell may have gaps between its marks, so its centre is a mean and needn't be a level. Weight in a distant band can pull a mark far out, and the centre too.", "The shares of the highest filled and the lowest empty state are means over any states that are degenerate with them. Those within 0.3 eV can differ, since a flatter band nearby can outweigh that state.", "The rest of the states lies in shells that aren't named, such as most elements' outer s, or in no orbital, as between the atoms. Most metals' empty p shells aren't projected on, so their neighbours' counts and shares take in part of that weight.", "The empty d shell of Ba is projected on for the shares, and not for the counts.", "The d shell of Ba is wide enough to take in part of the neighbours' states, so its weight in the filled states can be too high.", "These states are calculated without spin–orbit coupling, which would split Ba 5p.", "The remaining notes are on the crystal's structure and ground state.", "The gap in r²SCAN+rVV10 is typically 20 to 30% too narrow, by our tests."], "structure": {"cell": {"a": 8.3, "b": 10.153, "c": 6.485, "beta": 127.5}, "sites": [["Ba", "4b", 0, 0.2395, 0], ["Ge", "2a", 0.4899, 0, 0.365], ["S", "2a", 0.2433, 0, 0.9458], ["S", "2a", 0.751, 0, 0.079], ["S", "2a", 0.7989, 0, 0.4328], ["S", "4b", 0.4846, 0.1945, 0.5062]], "relaxed_in": "r²SCAN+rVV10", "starting_structure": "a calculated one from the Alexandria database"}, "values": {"filled_shells": {"Ba 5p": {"electrons_per_atom": 6.0, "centre_eV": -12.65, "lower_mark_eV": -13.2, "upper_mark_eV": -11.9}, "Ge 4s": {"electrons_per_atom": 1.2, "centre_eV": -10.19, "lower_mark_eV": -14.7, "upper_mark_eV": -6.2}, "Ge 4p": {"electrons_per_atom": 2.3, "centre_eV": null, "lower_mark_eV": null, "upper_mark_eV": -2.5}, "S 3p": {"electrons_per_atom": 4.8, "centre_eV": -2.49, "lower_mark_eV": -5.8, "upper_mark_eV": -0.7}}, "shares_within_0.3_eV_of_the_valence_band_top_percent": {"S 3p": 92, "Ba 5d": 4, "the rest": 3}, "shares_within_0.3_eV_of_the_conduction_band_bottom_percent": {"S 3p": 49, "Ba 5d": 23, "Ge 4p": 7, "Ge 4s": 1, "the rest": 20}, "shares_of_the_highest_filled_state_percent": {"S 3p": 94, "Ba 5d": 3, "the rest": 3}, "shares_of_the_lowest_empty_state_percent": {"S 3p": 45, "Ba 5d": 27, "Ge 4p": 7, "Ge 4s": 2, "the rest": 20}}, "ground_state": {"method": "r²SCAN+rVV10", "program": "our DFT code", "energy_above_hull_meV_per_atom": 88, "magnetic_order": "none"}, "notes_on_the_results": {"notes": ["Part of Ge 4p lies far down, among the s bands, which pull its lower mark down to −13.2 eV, and can pull its centre too, which comes out at −6.57 eV, so neither is given as a value.", "The highest energy at which Ba 5p holds most of the states is −12.33 eV, with no empty range between that and the next filled states."]}, "run_times": {"this_property": ["Our DFT code, r²SCAN+rVV10 single point with density of states, 2 runs (8 atoms, 5×5×5 k-mesh, 1,100-point k-mesh for the density of states): 33 to 40 s each on 16 vCPUs (AMD EPYC).", "Of these, the runs added for the analysis of the shells (methods run: r²SCAN+rVV10) used 8.8 vCPU-minutes.", "Of these, the runs added for the analysis of the band edges (methods run: r²SCAN+rVV10) used 11 vCPU-minutes.", "A calculation may also rest on runs that weren't added for it."]}}